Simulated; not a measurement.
{"series": "Rh(cyclo[CCHCHCHCH])*, on the clean faces of conductors", "what_changes": "the face", "about": "These values are gathered from the members' own records, and the series may have further members that aren't given here. A pair of members is compared in the methods that have both. The methods disagree on it if two put it in opposite orders, each by more than any stated margin, and it's otherwise too close to tell if one is within that margin. Signs are counted likewise. A percentage is null where the mean size is within the margin. Agreement between methods doesn't show that they're right.", "quantities": [{"quantity": "the energy of Rh(solid) + 5 CH4(g) → Rh(cyclo[CCHCHCHCH])* + 8 H2(g), in eV", "methods_and_checks": ["Plane-wave PAW DFT. rev-vdW-DF2 made the structures and vibrations, from starts that learned potentials proposed, and r²SCAN+rVV10, optB88-vdW and RPBE are single points on those structures. optB88-vdW is close kin to rev-vdW-DF2, so their agreement shows little, and RPBE has no dispersion, so it binds large fragments too weakly. A star marks what is adsorbed. Each fragment is alone in its cell on a clean face, where a film that grows is crowded and rough. Energies are electronic, with no zero-point energy unless they say so. Against 9 binding energies of H, O and small molecules on Ru, Rh and Ir, derived from measurements, the mean absolute error was 0.33 eV (29% of the mean size) in rev-vdW-DF2, 0.49 (43%) in r²SCAN+rVV10, 0.33 (29%) in optB88-vdW and 0.29 (25%) in RPBE. In rev-vdW-DF2, all of them were too strong. RPBE's error is mostly that of NH₃ and two alkanes, which it binds too weakly or not at all. In rev-vdW-DF2, 7 differences between them of over 0.2 eV (0.61 on average) were 25% off, and 100% had the right sign. So rev-vdW-DF2 missed our pass mark (0.2 eV and 25%, with differences under 50% off and 85% right in sign). Trends between faces are barely tested. No measured case had a halogen, a precursor or a large ligand, or was on Mo or a compound. In all 26 whole reactions that were checked against tabulated enthalpies (of metal halides, carbonyls and RuO₄), all four methods put the way from the gaseous precursor to the film too far uphill, by a mean 1.6 to 1.9 eV a molecule (47% to 57% of the mean size). Their spread doesn't show this error, and how it's shared among the steps is unknown."], "members": [{"member": "MnP-type RhSi(011)", "rev-vdW-DF2": 5.11, "r²SCAN+rVV10": 5.71, "optB88-vdW": 5.11, "RPBE": 6.43}, {"member": "Rh(100)", "note": "It has a ring that lies on the slab, and holds its Rh by only one carbon, so it's well on the way to splitting.", "rev-vdW-DF2": 4.83, "r²SCAN+rVV10": 5.24, "optB88-vdW": 4.91, "RPBE": 6.63}, {"member": "Rh(111)", "note": "It has a ring that lies on the slab, and holds its Rh by only one carbon, so it's well on the way to splitting.", "rev-vdW-DF2": 5.52, "r²SCAN+rVV10": 6.02, "optB88-vdW": 5.56, "RPBE": 7.24}, {"member": "Rh(211)", "note": "It has a ring that lies on the slab, and holds its Rh by only one carbon, so it's well on the way to splitting.", "rev-vdW-DF2": 4.49, "r²SCAN+rVV10": 4.97, "optB88-vdW": 4.58, "RPBE": 6.23}, {"member": "RhAl(110)", "rev-vdW-DF2": 6.27, "r²SCAN+rVV10": 6.92, "optB88-vdW": 6.28, "RPBE": 7.5}], "agreement": {"margin": 0.05, "all methods but RPBE": {"on_each_member's_sign": {"agree": 5, "disagree": 0}, "on_each_pair's_order": {"agree": 10, "disagree": 0}}, "all methods": {"on_each_member's_sign": {"agree": 5, "disagree": 0}, "on_each_pair's_order": {"agree": 9, "disagree": 1}}, "r²SCAN+rVV10 against rev-vdW-DF2": {"on_each_member's_sign": {"agree": 5, "disagree": 0}, "on_each_pair's_order": {"agree": 10, "disagree": 0}, "mean_difference": 0.528, "mean_absolute_difference_as_percent_of_the_mean_size": 10.1, "mean_absolute_difference_in_changes_between_members_as_percent_of_their_mean_size": 14.1}, "optB88-vdW against rev-vdW-DF2": {"on_each_member's_sign": {"agree": 5, "disagree": 0}, "on_each_pair's_order": {"agree": 10, "disagree": 0}, "mean_difference": 0.044, "mean_absolute_difference_as_percent_of_the_mean_size": 0.8, "mean_absolute_difference_in_changes_between_members_as_percent_of_their_mean_size": 5.9}, "RPBE against rev-vdW-DF2": {"on_each_member's_sign": {"agree": 5, "disagree": 0}, "on_each_pair's_order": {"agree": 9, "disagree": 1}, "mean_difference": 1.56, "mean_absolute_difference_as_percent_of_the_mean_size": 29.8, "mean_absolute_difference_in_changes_between_members_as_percent_of_their_mean_size": 36.7}}}]}